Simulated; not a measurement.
{"material": "amorphous Ge₀.₆Al₀.₄O₁.₈ on Si", "family": "amorphous insulators on silicon, germanium and other cubic channels", "design": {"channel": "Si", "host": "Ge", "guest": "Al", "share": 0.4, "nitrogen": 0}, "what": "one periodic stack of amorphous Ge₀.₆Al₀.₄O₁.₈ and Si(001), with two interfaces", "formula": "Al18Ge27O97Si88", "method": "A stack is periodic, with two abrupt interfaces on Si(001), and has no native oxide, interlayer, hydrogen or fixed charge. The insulator has just enough extra anions to take the electrons of the faces' cut bonds. The insulator was melted and quenched between the faces by the learned potential PET-MAD, with every mass set to 25 u, under restraints that keep the channel whole, its back bonds free of anions, the anions apart and the film unpolarised. Then r²SCAN relaxed it for up to about eight steps at one k-point, with the channel's inner planes held, and lined up the two sides by the potentials at their atoms. The insulator's edges are medians over 6 cells of the glass alone, which PET-MAD quenched and r²SCAN relaxed. They are from PBE0 with 1/ε∞ of exact exchange, in one snapshot of PET-MAD's zero-point and 300 K vibrations. The channel's edges are HSE06's at r²SCAN's lattice, with the valence edge raised as spin–orbit coupling raises r²SCAN's. The code is our DFT code, but for the channel's lattice and spin–orbit shift and the glass's ε∞, which are VASP's.", "check_against_measurements": {"summary": "This method failed its check, against internal photoemission from one group on 12 channels and photoemission from seven groups on silicon. Between channels, a change in the insulator's conduction edge over the channel's valence edge was 0.68 eV off (root mean square), where 0.5 was allowed and predicting no change gives 0.70. A change of insulator was 0.69 eV off for electrons, against 0.64, and 0.87 for holes, against 0.92. Without silica, both were about twice as far off as predicting no change. Against internal photoemission, the conduction edges of insulators other than silica lay 0.5 eV too low on silicon, on average, and 0.5 eV too high on germanium. Barriers for holes were 0.7 eV too high on average, and Al₂O₃'s and HfO₂'s on silicon 0.9 to 2.3 eV too high. Nine of the alloy channels weren't compared, SiGe among them. The channel's gap, which the barrier for electrons subtracts, is unchecked, as are the density, the permittivity and the bonds.", "properties": {}}, "caveats": ["The potential feels no long-range field, and it sets where the ions near the interface end up, and so the interface's dipole. Melting eight pairs again in r²SCAN moved their mean barriers by up to 0.7 eV, and the standard errors leave that out.", "A stack has a gap if r²SCAN gives it over 0.3 eV at its one k-point. The others are averaged in, and the mean is unsound if they are the majority.", "By our own rule, a cell is partly crystallised if its cations' strongest Bragg peak is over half a perfect crystal's. Glassy ones have 0.15 to 0.4 of it, and some lie between.", "The hybrid's gaps of these glasses can miss those of real films by about 2 eV either way. Silica's is 9.9 eV against a measured 8.9 (Afanas'ev and Stesmans, 2000)."], "this_stack": {"electron_barrier_ev": null, "hole_barrier_ev": null, "r2scan_gap_at_one_k_point_ev": 0.039}, "mean_of_all_stacks": {"electron_barrier_ev": null, "hole_barrier_ev": null, "percent_with_a_gap": 10.0}, "partly_crystallised": false, "strongest_bragg_peak_of_the_cations": 0.212, "mean_atom_of_the_channel_faces": {"bonds_to_insulator_anions": 2.062, "bonds_to_insulator_cations": 0.0, "bonds_along_the_face": 0.0, "share_with_under_four_bonds": 0.0}, "largest_force_left_ev_angstrom": 0.344, "quench_ps": 14.1, "structure_from_learned_potential": {"lattice_angstrom": [[10.88, 0.0, 0.0], [0.0, 10.88, 0.0], [0.0, 0.0, 31.081]], "sites_fractional": [["Si", 0.0352, 0.0115, 0.438], ["Si", 0.2329, 0.2295, 0.4362], ["Si", 0.0303, 0.5369, 0.4416], ["Si", 0.2556, 0.724, 0.4315], ["Si", 0.5127, 0.0364, 0.4364], ["Si", 0.7314, 0.2313, 0.4373], ["Si", 0.5146, 0.5024, 0.4396], ["Si", 0.709, 0.7269, 0.4416], ["Si", 0.1201, 0.3781, 0.3967], ["Si", 0.3757, 0.1339, 0.3899], ["Si", 0.1384, 0.8724, 0.3926], ["Si", 0.3817, 0.6058, 0.3897], ["Si", 0.6287, 0.3727, 0.3932], ["Si", 0.878, 0.1169, 0.3973], ["Si", 0.6164, 0.8776, 0.3965], ["Si", 0.8736, 0.6328, 0.3991], ["Si", 0.9968, 0.2498, 0.3522], ["Si", 0.2541, 0.0017, 0.3487], ["Si", 0.999, 0.7524, 0.3517], ["Si", 0.2452, 0.492, 0.3491], ["Si", 0.5029, 0.2555, 0.3483], ["Si", 0.7496, 0.9961, 0.352], ["Si", 0.4989, 0.7492, 0.3504], ["Si", 0.7551, 0.5036, 0.352], ["Si", 0.125, 0.125, 0.3063], ["Si", 0.375, 0.375, 0.3063], ["Si", 0.125, 0.625, 0.3063], ["Si", 0.375, 0.875, 0.3063], ["Si", 0.625, 0.125, 0.3063], ["Si", 0.875, 0.375, 0.3063], ["Si", 0.625, 0.625, 0.3063], ["Si", 0.875, 0.875, 0.3063], ["Si", 0.0, 0.0, 0.2625], ["Si", 0.25, 0.25, 0.2625], ["Si", 0.0, 0.5, 0.2625], ["Si", 0.25, 0.75, 0.2625], ["Si", 0.5, 0.0, 0.2625], ["Si", 0.75, 0.25, 0.2625], ["Si", 0.5, 0.5, 0.2625], ["Si", 0.75, 0.75, 0.2625], ["Si", 0.125, 0.375, 0.2188], ["Si", 0.375, 0.125, 0.2188], ["Si", 0.125, 0.875, 0.2188], ["Si", 0.375, 0.625, 0.2188], ["Si", 0.625, 0.375, 0.2188], ["Si", 0.875, 0.125, 0.2188], ["Si", 0.625, 0.875, 0.2188], ["Si", 0.875, 0.625, 0.2188], ["Si", 0.0, 0.25, 0.175], ["Si", 0.25, 0.0, 0.175], ["Si", 0.0, 0.75, 0.175], ["Si", 0.25, 0.5, 0.175], ["Si", 0.5, 0.25, 0.175], ["Si", 0.75, 0.0, 0.175], ["Si", 0.5, 0.75, 0.175], ["Si", 0.75, 0.5, 0.175], ["Si", 0.125, 0.125, 0.1313], ["Si", 0.375, 0.375, 0.1313], ["Si", 0.125, 0.625, 0.1313], ["Si", 0.375, 0.875, 0.1313], ["Si", 0.625, 0.125, 0.1313], ["Si", 0.875, 0.375, 0.1313], ["Si", 0.625, 0.625, 0.1313], ["Si", 0.875, 0.875, 0.1313], ["Si", 0.9965, 0.0036, 0.0852], ["Si", 0.2517, 0.2525, 0.0871], ["Si", 0.9987, 0.5004, 0.0879], ["Si", 0.2536, 0.7517, 0.0872], ["Si", 0.5033, 0.9974, 0.0871], ["Si", 0.7508, 0.2552, 0.0846], ["Si", 0.4965, 0.4996, 0.0867], ["Si", 0.7514, 0.7541, 0.0865], ["Si", 0.1306, 0.3861, 0.0442], ["Si", 0.3767, 0.122, 0.0449], ["Si", 0.1321, 0.8801, 0.0439], ["Si", 0.3766, 0.6267, 0.042], ["Si", 0.6194, 0.3802, 0.0405], ["Si", 0.8782, 0.1362, 0.0384], ["Si", 0.6391, 0.8886, 0.0411], ["Si", 0.885, 0.634, 0.0459], ["Si", 0.032, 0.2478, 0.9984], ["Si", 0.2317, 0.0304, 0.9982], ["Si", 0.0232, 0.7396, 0.0016], ["Si", 0.224, 0.5306, 0.9964], ["Si", 0.5077, 0.229, 0.9987], ["Si", 0.7338, 0.0406, 0.9909], ["Si", 0.5258, 0.7416, 0.0043], ["Si", 0.6777, 0.5069, 0.9818], ["Ge", 0.5322, 0.6403, 0.7688], ["Ge", 0.9734, 0.1708, 0.798], ["O", 0.0597, 0.809, 0.8918], ["O", 0.5795, 0.2742, 0.6823], ["Al", 0.8653, 0.1054, 0.8988], ["Ge", 0.0861, 0.0678, 0.6054], ["O", 0.2983, 0.3907, 0.5597], ["O", 0.0213, 0.9433, 0.5775], ["O", 0.0859, 0.5523, 0.5855], ["Ge", 0.007, 0.5112, 0.8372], ["O", 0.9765, 0.1638, 0.8541], ["O", 0.5042, 0.847, 0.54], ["O", 0.3424, 0.3031, 0.8159], ["O", 0.3653, 0.2926, 0.7275], ["O", 0.9295, 0.5064, 0.8863], ["O", 0.5979, 0.6224, 0.5597], ["Ge", 0.3343, 0.4611, 0.7335], ["Ge", 0.1491, 0.7098, 0.78], ["O", 0.0115, 0.1895, 0.7029], ["O", 0.7426, 0.1528, 0.5451], ["O", 0.8037, 0.2789, 0.6551], ["O", 0.7357, 0.0696, 0.7073], ["O", 0.5042, 0.9319, 0.8893], ["Ge", 0.5449, 0.5177, 0.8959], ["Al", 0.9713, 0.2695, 0.6556], ["O", 0.4318, 0.0006, 0.4768], ["Al", 0.4342, 0.2199, 0.6803], ["Ge", 0.9333, 0.8772, 0.9164], ["O", 0.4389, 0.8112, 0.9691], ["O", 0.9631, 0.1583, 0.616], ["O", 0.5812, 0.4559, 0.9458], ["O", 0.7021, 0.5479, 0.6439], ["O", 0.7791, 0.8491, 0.7643], ["Ge", 0.604, 0.1848, 0.5724], ["Ge", 0.0773, 0.5097, 0.6383], ["O", 0.9625, 0.8434, 0.9718], ["O", 0.8512, 0.2609, 0.7785], ["O", 0.3101, 0.8164, 0.6702], ["O", 0.6896, 0.5425, 0.8691], ["O", 0.6555, 0.3461, 0.8096], ["O", 0.1347, 0.3527, 0.6366], ["Ge", 0.3309, 0.3434, 0.9215], ["Ge", 0.4987, 0.9939, 0.7458], ["Ge", 0.7786, 0.9186, 0.7101], ["Ge", 0.8827, 0.3858, 0.9234], ["O", 0.9739, 0.0268, 0.7705], ["O", 0.338, 0.5275, 0.6827], ["O", 0.0097, 0.7219, 0.7499], ["O", 0.1884, 0.0261, 0.8511], ["Al", 0.6996, 0.1967, 0.7916], ["O", 0.001, 0.9482, 0.484], ["O", 0.5007, 0.6715, 0.8962], ["Al", 0.1925, 0.335, 0.7991], ["Ge", 0.4966, 0.7915, 0.8582], ["O", 0.1365, 0.1847, 0.7856], ["O", 0.9445, 0.4453, 0.6627], ["O", 0.8702, 0.7332, 0.827], ["Ge", 0.6403, 0.7718, 0.5397], ["O", 0.1474, 0.0189, 0.6555], ["O", 0.1402, 0.1462, 0.9892], ["O", 0.4099, 0.0587, 0.6961], ["O", 0.8138, 0.4817, 0.9622], ["Ge", 0.2512, 0.2903, 0.599], ["O", 0.8312, 0.6627, 0.7115], ["O", 0.4234, 0.4208, 0.8821], ["O", 0.6618, 0.8024, 0.8453], ["O", 0.2214, 0.2482, 0.8996], ["O", 0.1299, 0.1242, 0.4467], ["Ge", 0.7634, 0.688, 0.8702], ["Al", 0.9858, 0.5052, 0.5446], ["O", 0.4582, 0.7436, 0.8049], ["O", 0.8987, 0.5209, 0.7909], ["O", 0.7556, 0.8244, 0.5753], ["O", 0.3463, 0.7627, 0.4692], ["Al", 0.7753, 0.9124, 0.8231], ["O", 0.1831, 0.9828, 0.7324], ["O", 0.5574, 0.1638, 0.7632], ["Al", 0.2779, 0.9637, 0.6839], ["O", 0.6915, 0.3761, 0.5687], ["O", 0.4863, 0.2245, 0.5404], ["O", 0.2333, 0.8987, 0.5299], ["O", 0.6369, 0.6513, 0.9864], ["O", 0.2795, 0.9949, 0.9484], ["O", 0.1179, 0.6233, 0.8262], ["O", 0.9983, 0.7432, 0.5371], ["Al", 0.2732, 0.6754, 0.6891], ["O", 0.005, 0.3197, 0.9528], ["O", 0.9431, 0.9054, 0.6956], ["O", 0.6249, 0.131, 0.4502], ["Al", 0.688, 0.1717, 0.6658], ["Ge", 0.7534, 0.4389, 0.7808], ["Al", 0.9751, 0.7306, 0.6887], ["Ge", 0.037, 0.0374, 0.7145], ["O", 0.0748, 0.3718, 0.833], ["O", 0.6907, 0.6051, 0.7847], ["O", 0.7028, 0.8344, 0.6714], ["O", 0.2683, 0.6784, 0.7459], ["O", 0.7258, 0.7754, 0.4908], ["O", 0.788, 0.0154, 0.9436], ["O", 0.9893, 0.5057, 0.4894], ["O", 0.1924, 0.4424, 0.7577], ["Ge", 0.8466, 0.6887, 0.7708], ["Ge", 0.7026, 0.5307, 0.5856], ["O", 0.9429, 0.3511, 0.5533], ["O", 0.1914, 0.1543, 0.5756], ["O", 0.6161, 0.1337, 0.9838], ["O", 0.616, 0.1078, 0.6194], ["O", 0.8474, 0.5852, 0.5668], ["Ge", 0.4117, 0.2179, 0.7778], ["Ge", 0.3849, 0.8936, 0.9258], ["O", 0.1397, 0.6387, 0.4468], ["O", 0.3649, 0.2414, 0.6324], ["O", 0.5535, 0.6831, 0.716], ["O", 0.425, 0.2602, 0.9566], ["Al", 0.6834, 0.6798, 0.6837], ["Al", 0.2, 0.0212, 0.7913], ["Ge", 0.0782, 0.8845, 0.5287], ["O", 0.8209, 0.747, 0.9165], ["O", 0.1138, 0.6341, 0.6745], ["Al", 0.1165, 0.1305, 0.8872], ["O", 0.6147, 0.6122, 0.4471], ["O", 0.3157, 0.8092, 0.8824], ["O", 0.4559, 0.4992, 0.7689], ["O", 0.7871, 0.3096, 0.4782], ["Al", 0.7822, 0.4263, 0.675], ["O", 0.804, 0.2586, 0.905], ["O", 0.4709, 0.4463, 0.4845], ["Al", 0.1753, 0.8652, 0.8618], ["Ge", 0.8086, 0.2948, 0.534], ["O", 0.8567, 0.9556, 0.8703], ["O", 0.1223, 0.637, 0.9828], ["Al", 0.3905, 0.3396, 0.5169], ["O", 0.7232, 0.0574, 0.813], ["Al", 0.3779, 0.8773, 0.5068], ["O", 0.2934, 0.2747, 0.4793], ["O", 0.7349, 0.4384, 0.7263], ["O", 0.2704, 0.4659, 0.9522], ["Ge", 0.8962, 0.7495, 0.5815], ["O", 0.3614, 0.0604, 0.7817], ["O", 0.9316, 0.7257, 0.6341], ["O", 0.1804, 0.852, 0.8042], ["O", 0.0108, 0.0504, 0.9213]]}, "structure_after_r2scan": {"lattice_angstrom": [[10.88, 0.0, 0.0], [0.0, 10.88, 0.0], [0.0, 0.0, 31.081]], "sites_fractional": [["Si", 0.0379, 0.0069, 0.4373], ["Si", 0.2298, 0.2276, 0.4363], ["Si", 0.0303, 0.5348, 0.4426], ["Si", 0.2572, 0.7194, 0.4358], ["Si", 0.5073, 0.0338, 0.4343], ["Si", 0.7262, 0.2241, 0.4376], ["Si", 0.5172, 0.4944, 0.4424], ["Si", 0.7051, 0.7227, 0.4418], ["Si", 0.1189, 0.3778, 0.3972], ["Si", 0.373, 0.1356, 0.3889], ["Si", 0.1426, 0.8674, 0.3937], ["Si", 0.3819, 0.6022, 0.393], ["Si", 0.6288, 0.3699, 0.3938], ["Si", 0.8773, 0.1132, 0.3983], ["Si", 0.6132, 0.873, 0.3964], ["Si", 0.8736, 0.6324, 0.4003], ["Si", 0.9958, 0.2483, 0.3527], ["Si", 0.2532, 0.0, 0.3488], ["Si", 0.9998, 0.7514, 0.3522], ["Si", 0.2459, 0.4921, 0.35], ["Si", 0.5024, 0.2556, 0.348], ["Si", 0.7482, 0.9943, 0.3523], ["Si", 0.4959, 0.745, 0.3509], ["Si", 0.7548, 0.5028, 0.3524], ["Si", 0.125, 0.125, 0.3063], ["Si", 0.375, 0.375, 0.3063], ["Si", 0.125, 0.625, 0.3063], ["Si", 0.375, 0.875, 0.3063], ["Si", 0.625, 0.125, 0.3063], ["Si", 0.875, 0.375, 0.3063], ["Si", 0.625, 0.625, 0.3063], ["Si", 0.875, 0.875, 0.3063], ["Si", 0.0, 0.0, 0.2625], ["Si", 0.25, 0.25, 0.2625], ["Si", 0.0, 0.5, 0.2625], ["Si", 0.25, 0.75, 0.2625], ["Si", 0.5, 0.0, 0.2625], ["Si", 0.75, 0.25, 0.2625], ["Si", 0.5, 0.5, 0.2625], ["Si", 0.75, 0.75, 0.2625], ["Si", 0.125, 0.375, 0.2188], ["Si", 0.375, 0.125, 0.2188], ["Si", 0.125, 0.875, 0.2188], ["Si", 0.375, 0.625, 0.2188], ["Si", 0.625, 0.375, 0.2188], ["Si", 0.875, 0.125, 0.2188], ["Si", 0.625, 0.875, 0.2188], ["Si", 0.875, 0.625, 0.2188], ["Si", 0.0, 0.25, 0.175], ["Si", 0.25, 0.0, 0.175], ["Si", 0.0, 0.75, 0.175], ["Si", 0.25, 0.5, 0.175], ["Si", 0.5, 0.25, 0.175], ["Si", 0.75, 0.0, 0.175], ["Si", 0.5, 0.75, 0.175], ["Si", 0.75, 0.5, 0.175], ["Si", 0.125, 0.125, 0.1313], ["Si", 0.375, 0.375, 0.1313], ["Si", 0.125, 0.625, 0.1313], ["Si", 0.375, 0.875, 0.1313], ["Si", 0.625, 0.125, 0.1313], ["Si", 0.875, 0.375, 0.1313], ["Si", 0.625, 0.625, 0.1313], ["Si", 0.875, 0.875, 0.1313], ["Si", 0.9964, 0.0018, 0.0854], ["Si", 0.2515, 0.2505, 0.0875], ["Si", 0.9994, 0.4976, 0.0884], ["Si", 0.2536, 0.7498, 0.087], ["Si", 0.5028, 0.9958, 0.0874], ["Si", 0.7505, 0.2532, 0.0848], ["Si", 0.4963, 0.4983, 0.0868], ["Si", 0.7496, 0.7534, 0.0867], ["Si", 0.1274, 0.3794, 0.0444], ["Si", 0.3723, 0.1163, 0.0454], ["Si", 0.1284, 0.8751, 0.044], ["Si", 0.373, 0.6209, 0.0418], ["Si", 0.6142, 0.3731, 0.0411], ["Si", 0.8745, 0.1304, 0.0385], ["Si", 0.6343, 0.8833, 0.0409], ["Si", 0.8842, 0.6313, 0.0475], ["Si", 0.0278, 0.2405, 0.9994], ["Si", 0.2273, 0.0237, 0.9992], ["Si", 0.0222, 0.7309, 0.0023], ["Si", 0.2216, 0.5207, 0.9971], ["Si", 0.5029, 0.2212, 0.9999], ["Si", 0.7285, 0.033, 0.9926], ["Si", 0.5219, 0.7347, 0.0046], ["Si", 0.6686, 0.4968, 0.9822], ["Ge", 0.5148, 0.6248, 0.767], ["Ge", 0.9614, 0.1521, 0.7976], ["O", 0.0453, 0.7906, 0.889], ["O", 0.5574, 0.2433, 0.6758], ["Al", 0.8552, 0.0883, 0.9001], ["Ge", 0.0669, 0.046, 0.604], ["O", 0.3023, 0.367, 0.563], ["O", 0.0137, 0.9172, 0.5752], ["O", 0.0733, 0.5342, 0.5849], ["Ge", 0.9897, 0.4903, 0.8351], ["O", 0.9649, 0.1452, 0.8537], ["O", 0.5238, 0.8949, 0.5394], ["O", 0.3319, 0.2809, 0.8153], ["O", 0.3553, 0.2701, 0.7268], ["O", 0.9159, 0.4886, 0.8848], ["O", 0.5915, 0.6554, 0.5635], ["Ge", 0.3217, 0.4383, 0.7324], ["Ge", 0.1328, 0.6908, 0.7788], ["O", 0.991, 0.1685, 0.7009], ["O", 0.7305, 0.1454, 0.547], ["O", 0.7807, 0.2568, 0.6508], ["O", 0.7181, 0.0512, 0.7044], ["O", 0.4925, 0.9185, 0.8875], ["Ge", 0.5325, 0.501, 0.8957], ["Al", 0.9484, 0.2465, 0.6527], ["O", 0.4172, 0.001, 0.4731], ["Al", 0.4127, 0.1906, 0.6787], ["Ge", 0.9224, 0.8584, 0.9156], ["O", 0.437, 0.8012, 0.9677], ["O", 0.9389, 0.1268, 0.6161], ["O", 0.5694, 0.4475, 0.9465], ["O", 0.687, 0.5369, 0.6409], ["O", 0.763, 0.8314, 0.7625], ["Ge", 0.5821, 0.1086, 0.5645], ["Ge", 0.0567, 0.4856, 0.6365], ["O", 0.9565, 0.8262, 0.9702], ["O", 0.8408, 0.2386, 0.7761], ["O", 0.2886, 0.7917, 0.6684], ["O", 0.6757, 0.5245, 0.8675], ["O", 0.6421, 0.3239, 0.8045], ["O", 0.1128, 0.3288, 0.6339], ["Ge", 0.3209, 0.3269, 0.9226], ["Ge", 0.4801, 0.9691, 0.7451], ["Ge", 0.7619, 0.9002, 0.7082], ["Ge", 0.8736, 0.3715, 0.9242], ["O", 0.9722, 0.0054, 0.7712], ["O", 0.3225, 0.5042, 0.6819], ["O", 0.9936, 0.7049, 0.7488], ["O", 0.1741, 0.0083, 0.8497], ["Al", 0.6892, 0.1745, 0.7872], ["O", 0.0082, 0.9381, 0.4837], ["O", 0.4873, 0.6544, 0.8949], ["Al", 0.1811, 0.3145, 0.7993], ["Ge", 0.4822, 0.7757, 0.8577], ["O", 0.1248, 0.1666, 0.7848], ["O", 0.9229, 0.422, 0.6604], ["O", 0.8523, 0.7172, 0.825], ["Ge", 0.6488, 0.794, 0.5395], ["O", 0.1288, 0.9952, 0.6538], ["O", 0.1353, 0.1387, 0.989], ["O", 0.3938, 0.0311, 0.6957], ["O", 0.804, 0.4708, 0.9615], ["Ge", 0.2332, 0.2658, 0.5973], ["O", 0.8156, 0.6455, 0.7097], ["O", 0.4132, 0.4011, 0.8824], ["O", 0.6475, 0.7851, 0.8449], ["O", 0.2113, 0.2325, 0.8995], ["O", 0.1298, 0.1202, 0.448], ["Ge", 0.7491, 0.6698, 0.8694], ["Al", 0.9685, 0.4988, 0.5437], ["O", 0.4442, 0.727, 0.804], ["O", 0.88, 0.5023, 0.7892], ["O", 0.7693, 0.8426, 0.5729], ["O", 0.3455, 0.7582, 0.4752], ["Al", 0.764, 0.8931, 0.823], ["O", 0.1681, 0.9617, 0.7303], ["O", 0.5419, 0.1363, 0.7625], ["Al", 0.2606, 0.9402, 0.6815], ["O", 0.6622, 0.3954, 0.5622], ["O", 0.47, 0.1908, 0.5409], ["O", 0.2388, 0.8959, 0.5354], ["O", 0.6324, 0.6426, 0.987], ["O", 0.2724, 0.9845, 0.949], ["O", 0.1005, 0.6028, 0.8245], ["O", 0.0068, 0.7262, 0.5354], ["Al", 0.2536, 0.6503, 0.6874], ["O", 0.9985, 0.3111, 0.9535], ["O", 0.9268, 0.8869, 0.6956], ["O", 0.6199, 0.124, 0.4517], ["Al", 0.6686, 0.1436, 0.6594], ["Ge", 0.7347, 0.4227, 0.7764], ["Al", 0.9603, 0.7113, 0.6871], ["Ge", 0.022, 0.0177, 0.7127], ["O", 0.0589, 0.3517, 0.8311], ["O", 0.6739, 0.5868, 0.7819], ["O", 0.686, 0.8161, 0.6698], ["O", 0.251, 0.6584, 0.7443], ["O", 0.7268, 0.7809, 0.4902], ["O", 0.78, 0.0018, 0.945], ["O", 0.9837, 0.4911, 0.4891], ["O", 0.1822, 0.4207, 0.7578], ["Ge", 0.8301, 0.672, 0.7689], ["Ge", 0.6913, 0.5422, 0.5813], ["O", 0.9098, 0.3515, 0.5577], ["O", 0.1627, 0.1376, 0.5723], ["O", 0.6131, 0.1283, 0.9846], ["O", 0.5983, 0.0602, 0.6162], ["O", 0.8383, 0.5939, 0.5646], ["Ge", 0.3972, 0.1936, 0.777], ["Ge", 0.3766, 0.8837, 0.9256], ["O", 0.1399, 0.6358, 0.4523], ["O", 0.3237, 0.1963, 0.6348], ["O", 0.5368, 0.6648, 0.714], ["O", 0.4168, 0.2446, 0.9573], ["Al", 0.6676, 0.6613, 0.6817], ["Al", 0.1789, 0.0001, 0.7894], ["Ge", 0.087, 0.8671, 0.5259], ["O", 0.8088, 0.7281, 0.9155], ["O", 0.094, 0.6062, 0.6746], ["Al", 0.1066, 0.114, 0.8867], ["O", 0.6142, 0.6069, 0.4524], ["O", 0.3046, 0.7962, 0.8829], ["O", 0.441, 0.4825, 0.7678], ["O", 0.7715, 0.3037, 0.4798], ["Al", 0.7592, 0.4057, 0.6695], ["O", 0.7972, 0.2424, 0.9065], ["O", 0.4759, 0.4312, 0.4871], ["Al", 0.1641, 0.8479, 0.8611], ["Ge", 0.7759, 0.2973, 0.5358], ["O", 0.8422, 0.9387, 0.8709], ["O", 0.1209, 0.6283, 0.9834], ["Al", 0.3915, 0.3224, 0.5175], ["O", 0.7167, 0.0382, 0.8106], ["Al", 0.38, 0.8842, 0.5077], ["O", 0.288, 0.2713, 0.4802], ["O", 0.7166, 0.418, 0.7218], ["O", 0.264, 0.4531, 0.9524], ["Ge", 0.9049, 0.757, 0.5794], ["O", 0.3441, 0.0372, 0.7808], ["O", 0.9255, 0.7197, 0.6324], ["O", 0.1687, 0.8313, 0.8035], ["O", 0.0027, 0.033, 0.9207]]}, "definitions": "The barrier for holes is the channel's valence edge less the insulator's, and that for electrons is the insulator's conduction edge less the channel's. By our own rule, the glass's valence edge passes over one filled level for every 20 anions, which in oxides usually puts it 0.2 to 0.7 eV under the highest, and with nitrogen can put it further. Its conduction edge passes over up to as many empty levels that are spread over fewer than ten atoms.", "notes_on_the_results": {"why_null": "Most of this design's stacks have no gap, so charge can cross their interfaces and pin the line-up. The mean barriers are left null, as are those of each stack with no gap."}, "run_times": ["r²SCAN and HSE06 on the channel's crystal in our DFT code (8 atoms): 26 s on 16 vCPUs (Intel Xeon).", "melt, quench and vibrations of the glass with PET-MAD, 6 runs (112 atoms): 2,410 to 2,509 s each on 4 vCPUs (AMD EPYC).", "r²SCAN relaxation of the glass in our DFT code, 6 runs (112 atoms): 117 to 485 s each on 16 vCPUs (AMD EPYC, Intel Xeon).", "levels of the glass in our DFT code, once with HSE06 and twice with dielectric-dependent PBE0, 6 runs (112 atoms): 287 to 1,444 s each on 16 vCPUs (AMD EPYC, Intel Xeon).", "melt and quench of the insulator on the channel with PET-MAD, 10 runs (230 atoms): 515 to 1,377 s each on 16 vCPUs (AMD EPYC, Intel Xeon).", "r²SCAN relaxation of the stack in our DFT code, 10 runs (230 atoms): 91 to 261 s each on 16 vCPUs (AMD EPYC, Intel Xeon)."]}